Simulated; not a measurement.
{"formula": "C10H8N2Se", "space_group": "P-1", "property": "band gap under pressure", "method": {"name": "r²SCAN+rVV10, from cells of slightly less and more volume with the shape and atoms relaxed, at 0 K", "program": "dft", "known_error": "In our tests of r²SCAN on nine mostly stiff crystals without moments, the gap's dE/d ln V was on average 1.0 eV from the measured one and its dE/dP 7 meV per GPa, though a soft crystal's error per GPa can be many times that."}, "notes": ["Its molecules, chains or layers are only weakly bound to one another, so the modulus, and any slope per GPa, is rough.", "The remaining notes are on the crystal's structure and ground state.", "In a crystal of molecules, the gap in r²SCAN+rVV10 was typically 35 to 45% narrower than by G₀W₀ in our tests."], "structure": {"cell": {"a": 5.673, "b": 8.11, "c": 10.404, "alpha": 105.91, "beta": 105.82, "gamma": 98.24}, "sites": [["C", "2i", 0.0094, 0.4107, 0.2378], ["C", "2i", 0.052, 0.7486, 0.5705], ["C", "2i", 0.1174, 0.9143, 0.2034], ["C", "2i", 0.1862, 0.8568, 0.0835], ["C", "2i", 0.2061, 0.42, 0.3556], ["C", "2i", 0.2292, 0.6868, 0.7834], ["C", "2i", 0.2616, 0.7666, 0.6851], ["C", "2i", 0.3912, 0.7793, 0.093], ["C", "2i", 0.4349, 0.8281, 0.3367], ["C", "2i", 0.4815, 0.2355, 0.7771], ["H", "2i", 0.0417, 0.0242, 0.8014], ["H", "2i", 0.0433, 0.4779, 0.1654], ["H", "2i", 0.0721, 0.8126, 0.4935], ["H", "2i", 0.0814, 0.8729, 0.9858], ["H", "2i", 0.3207, 0.2947, 0.7627], ["H", "2i", 0.395, 0.4955, 0.3762], ["H", "2i", 0.4442, 0.8423, 0.6969], ["H", "2i", 0.4664, 0.1817, 0.5614], ["N", "2i", 0.1786, 0.342, 0.4502], ["N", "2i", 0.237, 0.9014, 0.3287], ["Se", "2i", 0.4834, 0.2951, 0.0606]], "relaxed_in": "r²SCAN+rVV10", "starting_structure": "a measured one from the Crystallography Open Database"}, "values": {"gap_slope_with_pressure_meV_per_GPa": -149, "gap_slope_with_log_volume_eV": 1.76, "least_direct_gap_slope_with_log_volume_eV": 1.23, "hydrostatic_bulk_modulus_GPa": 11.8}, "ground_state": {"method": "r²SCAN+rVV10", "program": "dft", "energy_above_hull_meV_per_atom": 255, "band_gap_eV": 3.03, "magnetic_order": "none"}, "notes_on_the_results": {"notes": ["With 2% less and more volume (steps of 0.02 in ln V), and the shape and atoms relaxed, the pressure changes by +0.26 and −0.22 GPa, which is a bulk modulus of 11.8 GPa. Each 1% of volume changes a by 0.38%, b by 0.48% and c by 0.21%, and the angles too.", "The r²SCAN+rVV10 gap changes by −35 meV when squeezed and by +35 meV when stretched, so dE/d ln V is 1.76 eV and dE/dP is −148.7 meV per GPa.", "The least direct gap changes by −25 meV when squeezed and by +24 meV when stretched, so its dE/d ln V is 1.23 eV and its dE/dP is −104.3 meV per GPa."]}, "run_times": {"this_property": ["r²SCAN+rVV10 relaxation in a fixed cell, 11 runs (42 atoms, 96 k-points): from 13 s (1 step) to 90 s (7 steps) on 16 vCPUs, summing to 7.9 min.", "r²SCAN+rVV10 single point with band energies, 3 runs (42 atoms, 24 k-points, bands at 78 k-points): 11 to 30 s each on 16 vCPUs, summing to 53 s.", "Together these used 2.3 vCPU-hours."]}}